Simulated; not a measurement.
{"formula": "Y2CuZn4Al3", "space_group": "P-4m2", "property": "orbital make-up of the electronic states", "method": {"name": "r²SCAN, with Löwdin's projections of the states", "program": "our DFT code", "known_error": "In our tests on 61 crystals, our DFT code and VASP agreed within 0.05 eV on a centre and 1 point on a share nine times in ten, but another choice of orbitals often changes a share by 10 to 60% of itself, and typically moves a centre by 0.1 eV, or by 0.3 for an early metal's d and 0.7 for a metal's p."}, "notes": ["Our DFT code projects the states on free atoms' orbitals, made orthogonal by Löwdin's method, and our own script averages over energy, so counts and shares are approximate.", "A shell's centre is the mean energy of the middle 80% of its filled states, over all its element's atoms, and its marks are the means around their 10% and 90% points. Its count includes its share of the bonds, so a formally empty shell has one too.", "In our tests against measurement (in arXiv:1505.05245 and arXiv:2007.11150), r²SCAN put the d states of Zn and Cd 1.6 to 3.2 eV too high.", "Energies are from the Fermi level, and states are counted down to −12 eV, or −17 for Y 4d, Zn 3d and Al 3p. A shell may have gaps between its marks, so its centre is a mean and needn't be a level. Weight in a distant band can pull a mark far out, and the centre too.", "Densities of states are of both spins, and are converged to about 5%, except beside narrow peaks and in dips. Those at the Fermi level are averaged over about 0.1 eV, so beside a steep edge they take in its tail.", "The rest of the states lies in shells that aren't named, such as most elements' outer s, or in no orbital, as between the atoms. Most metals' empty p shells aren't projected on, so their neighbours' counts and shares take in part of that weight.", "The d shell of Y is wide enough to take in part of the neighbours' states, so its weight in the filled states and at the Fermi level can be too high."], "structure": {"cell": {"a": 4.131, "c": 10.499}, "sites": [["Y", "2g", 0, 0.5, 0.2462], ["Cu", "1a", 0, 0, 0], ["Zn", "1c", 0.5, 0.5, 0.5], ["Zn", "1d", 0, 0, 0.5], ["Zn", "2g", 0, 0.5, 0.8691], ["Al", "1b", 0.5, 0.5, 0], ["Al", "2g", 0, 0.5, 0.6388]], "relaxed_in": "r²SCAN", "starting_structure": "a calculated one from the Alexandria database"}, "values": {"filled_shells": {"Y 4d": {"electrons_per_atom": 2.4, "centre_eV": -2.0, "lower_mark_eV": -6.1, "upper_mark_eV": -0.3}, "Cu 3d": {"electrons_per_atom": 9.7, "centre_eV": -2.92, "lower_mark_eV": -3.6, "upper_mark_eV": -2.1}, "Zn 3d": {"electrons_per_atom": 9.9, "centre_eV": -7.59, "lower_mark_eV": -8.0, "upper_mark_eV": -7.3}, "Al 3p": {"electrons_per_atom": 3.0, "centre_eV": -2.76, "lower_mark_eV": -6.8, "upper_mark_eV": -0.6}}, "states_at_the_fermi_level_per_eV_per_atom": 0.32, "mean_states_per_eV_per_atom_in_ranges_from_the_fermi_level": {"−1.5 to 0 eV": 0.48, "−0.3 to 0 eV": 0.41, "0 to 0.3 eV": 0.32, "0 to 1.5 eV": 0.25}, "shares_at_the_fermi_level_percent": {"Y 4d": 44, "Al 3p": 28, "Cu 3d": 3, "Zn 3d": 1, "the rest": 23}, "states_at_the_fermi_level_per_eV_per_atom_of_its_element": {"Y 4d": 0.71, "Cu 3d": 0.1, "Zn 3d": 0.012, "Al 3p": 0.3}}, "ground_state": {"method": "r²SCAN", "program": "our DFT code", "energy_above_hull_meV_per_atom": 71, "magnetic_order": "none"}, "notes_on_the_results": {"notes": ["Within 1.5 eV of the Fermi level the density of states, per eV and atom and averaged over about 0.1 eV, is highest (0.59) at −0.65 eV. Within 1.5 eV of the Fermi level it is lowest (0.13) at the upper end of that range."]}, "run_times": {"this_property": ["Our DFT code, r²SCAN single point with density of states (10 atoms, 324 k-points, 1,792-point k-mesh for the density of states): 29 s on 16 vCPUs (AMD EPYC)."]}}